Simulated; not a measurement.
{"series": "CCC* → C2* + C* on Ru(10-15)", "what_changes": "the layer that covers the face", "about": "These values are gathered from the members' own records, and the series may have further members that aren't given here. A pair of members is compared in the methods that have both. The methods disagree on it if two put it in opposite orders, each by more than any stated margin, and it's otherwise too close to tell if one is within that margin. Signs are counted likewise. A percentage is null where the mean size is within the margin. Agreement between methods doesn't show that they're right.", "quantities": [{"quantity": "the top above the reactants, in eV", "methods_and_checks": ["Plane-wave PAW DFT. rev-vdW-DF2 made the structures and vibrations, from starts that learned potentials proposed, and r²SCAN+rVV10, optB88-vdW and RPBE are single points on those structures. optB88-vdW is close kin to rev-vdW-DF2, so their agreement shows little. RPBE has no dispersion, so it binds large fragments too weakly, to the slab and to each other. A star marks what is adsorbed. Energies are electronic, with no zero-point energy unless they say so. PET-MAD ran with D3 dispersion. A covered cell keeps its whole layer, and no barrier to getting through that is counted. Against 15 barriers of small molecules on Ru, Rh, Ir and NiAl, derived from measurements (three are those of functionals that match molecular beams, one of them RPBE), the mean absolute error was 0.41 eV (46% of the mean size) in rev-vdW-DF2, 0.50 (55%) in r²SCAN+rVV10, 0.35 (39%) in optB88-vdW and 0.16 (18%) in RPBE. On average rev-vdW-DF2 put the 7 from the gas 0.56 eV (77%) too low, the 5 splittings on the surface 0.29 eV (31%) too low and the 3 recombinations 0.28 eV (22%) too high. In rev-vdW-DF2, 29 differences between them of over 0.2 eV (0.87 on average) were 58% off, and 86% had the right sign. So rev-vdW-DF2 missed our pass mark (0.2 eV and 25%, with differences under 50% off and 85% right in sign). RPBE met it. Trends between faces are barely tested. No measured case had a halogen, a precursor or a large ligand, or was on Mo or a silicide. That check is of clean faces. Among spectators only two values were checked, water's binding among O on Ru and CO's barrier to burning among O on Rh (with 0.44 of a layer, against the measured 0.5), and the mean absolute error was 0.18 eV (20% of the mean size) in rev-vdW-DF2, 0.33 (37%) in r²SCAN+rVV10, 0.18 (21%) in optB88-vdW and 0.27 (30%) in RPBE. These are too few for a pass."], "members": [{"member": "none", "rev-vdW-DF2": 0.94, "r²SCAN+rVV10": 0.9, "optB88-vdW": 1.04, "RPBE": 1.0}, {"member": "O*, 20 in the cell, or 14.8 a nm²", "note": "On the lowest proposed path DFT couldn't converge this step's saddle, so the barrier is only an estimate, which may be too high or too low. Its own record lists doubts. ", "r²SCAN+rVV10": 0.54, "optB88-vdW": 0.7}]}]}